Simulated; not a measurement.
{"formula": "Nb5Ga2Sb", "space_group": "I4/mcm", "property": "Mössbauer parameters", "of": {"nucleus": "121Sb"}, "method": {"name": "r²SCAN", "program": "dft", "known_error": "In our tests its isomer shifts missed 16 measured ones by 0.5 mm/s on average, and its quadrupole couplings missed 83 measured ones of various elements, three of them Sb's, by 10% in the median."}, "notes": ["The parameters are for atoms at rest. Velocities are for the γ ray of 37.13 keV. The coupling is eQVzz, for the ground level's tabulated quadrupole moment Q of −543 mb (Stone, IAEA, INDC(NDS)-0833, 2021).", "The isomer shift is against InSb, from the density at the nucleus by a straight line that is fitted to the measured shifts of 16 sites. In our tests that line put InSb itself at +0.47 mm/s, and not at zero. How well it ranks similar crystals hasn't been tested.", "Spin–orbit coupling is left out, which can move the gradients at and beside Sb. In our tests it moved some heavy elements' by next to nothing, and Bi's in Bi₂Se₃ by over half."], "structure": {"cell": {"a": 6.801, "c": 12.215}, "sites": [["Nb", "4c", 0, 0, 0], ["Nb", "16l", 0.1632, 0.6632, 0.148], ["Ga", "8h", 0.3681, 0.8681, 0], ["Sb", "4a", 0, 0, 0.25]], "relaxed_in": "r²SCAN", "starting_structure": "a calculated one from the Alexandria database"}, "values": {"sites": {"Sb": {"isomer_shift_mm_per_s": 2.8, "quadrupole_coupling_mm_per_s": -3.32, "Vzz_1e21_V_per_m2": 7.58, "asymmetry": 0, "Vzz_axis": "along c (towards a neighbouring Nb)"}}}, "ground_state": {"method": "r²SCAN", "program": "dft", "energy_above_hull_meV_per_atom": 0, "magnetic_order": "none"}, "notes_on_the_results": {"notes": ["By Löwdin's projections, Sb's valence shell holds 1.35 s and 3.46 p electrons, of which the p orbital along the axis of Vzz holds 1.13 electrons, and the two across it 1.17 each on average. These counts move charge from anions to cations, so they compare only between sites with like neighbours, and to about 0.03 electron. In our tests an imbalance of under 0.2 electron followed the gradient poorly. In a few test crystals an s electron was worth about −19 mm/s of shift, and a p electron +1."]}, "run_times": {"this_property": ["r²SCAN single point with electric field gradients (16 atoms, 800 k-points): 15 s on 16 vCPUs (AMD EPYC).", "r²SCAN single point with electric field gradients (16 atoms, 300 k-points): 24 s on 4 vCPUs (AMD EPYC).", "r²SCAN single point (16 atoms, 300 k-points): 40 s on 4 vCPUs (AMD EPYC).", "Together these used 8.3 vCPU-minutes."]}}